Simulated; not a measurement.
{"formula": "In2SnTeO8", "space_group": "Cmmm", "property": "orbital make-up of the electronic states", "method": {"name": "r²SCAN, with Löwdin's projections of the states", "program": "our DFT code", "known_error": "In our tests on 61 crystals, our DFT code and VASP agreed within 0.05 eV on a centre and 1 point on a share nine times in ten, but another choice of orbitals often changes a share by 10 to 60% of itself, and typically moves a centre by 0.1 eV, or by 0.3 for an early metal's d and 0.7 for a metal's p."}, "notes": ["Our DFT code projects the states on free atoms' orbitals, made orthogonal by Löwdin's method, and our own script averages over energy, so counts and shares are approximate.", "A shell's centre is the mean energy of the middle 80% of its filled states, over all its element's atoms, and its marks are the means around their 10% and 90% points. Its count includes its share of the bonds, so a formally empty shell has one too.", "What a shell has below the lowest energy that is counted, as in the 2s bands of N, O and F, is left out, so its count can be short.", "Energies are from the valence-band top, and states are counted down to −12 eV, or −17 for In 5s, Sn 5s and Te 5s. A shell may have gaps between its marks, so its centre is a mean and needn't be a level. Weight in a distant band can pull a mark far out, and the centre too.", "The shares of the highest filled and the lowest empty state are means over any states that are degenerate with them. Those within 0.3 eV can differ, since a flatter band nearby can outweigh that state.", "The rest of the states lies in shells that aren't named, such as most elements' outer s, or in no orbital, as between the atoms.", "These states are calculated without spin–orbit coupling, which would split In 5p, Sn 5p and Te 5p.", "The remaining notes are on the crystal's structure and ground state.", "The gap of an oxide of Zn, Cd, In or tetravalent Sn in r²SCAN is often half the real one."], "structure": {"cell": {"a": 6.654, "b": 6.955, "c": 6.425}, "sites": [["In", "4k", 0, 0, 0.2501], ["Sn", "2b", 0.5, 0, 0], ["Te", "2c", 0.5, 0, 0.5], ["O", "4g", 0.2028, 0, 0], ["O", "4h", 0.2121, 0, 0.5], ["O", "8n", 0, 0.3172, 0.2696]], "relaxed_in": "r²SCAN", "starting_structure": "a calculated one from the Alexandria database"}, "values": {"filled_shells": {"In 5s": {"electrons_per_atom": 0.5, "centre_eV": -5.1, "lower_mark_eV": -7.1, "upper_mark_eV": -2.9}, "In 5p": {"electrons_per_atom": 0.7, "centre_eV": -3.41, "lower_mark_eV": -6.2, "upper_mark_eV": -1.6}, "Sn 5s": {"electrons_per_atom": 0.7, "centre_eV": -6.41, "lower_mark_eV": -8.7, "upper_mark_eV": -4.9}, "Sn 5p": {"electrons_per_atom": 0.9, "centre_eV": -3.8, "lower_mark_eV": -5.7, "upper_mark_eV": -2.1}, "Te 5s": {"electrons_per_atom": 0.7, "centre_eV": -9.71, "lower_mark_eV": -11.6, "upper_mark_eV": -8.5}, "Te 5p": {"electrons_per_atom": 1.3, "centre_eV": -5.51, "lower_mark_eV": -6.5, "upper_mark_eV": -3.7}, "O 2p": {"electrons_per_atom": 5.0, "centre_eV": -2.39, "lower_mark_eV": -5.7, "upper_mark_eV": -0.6}}, "shares_within_0.3_eV_of_the_valence_band_top_percent": {"O 2p": 98, "the rest": 1}, "shares_within_0.3_eV_of_the_conduction_band_bottom_percent": {"In 5s": 25, "Te 5s": 17, "O 2p": 16, "Sn 5s": 15, "In 5p": 1, "the rest": 25}, "shares_of_the_highest_filled_state_percent": {"O 2p": 100}, "shares_of_the_lowest_empty_state_percent": {"In 5s": 28, "Te 5s": 18, "Sn 5s": 16, "O 2p": 11, "the rest": 27}}, "ground_state": {"method": "r²SCAN", "program": "our DFT code", "energy_above_hull_meV_per_atom": 49, "magnetic_order": "none"}, "run_times": {"this_property": ["Our DFT code, r²SCAN single point with density of states (12 atoms, 100 k-points, 1,296-point k-mesh for the density of states): 14 s on 16 vCPUs (AMD EPYC)."]}}